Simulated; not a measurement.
{"series": "Ions by the loss of tBu from M(tBu)Cl3, in the gas", "what_changes": "the central atom, M", "about": "These values are gathered from the members' own records, and the series may have further members that aren't given here. A pair of members is compared in the methods that have both. The methods disagree on it if two put it in opposite orders, each by more than any stated margin, and it's otherwise too close to tell if one is within that margin. Signs are counted likewise. A percentage is null where the mean size is within the margin. Agreement between methods doesn't show that they're right.", "quantities": [{"quantity": "the threshold at 0 K of dissociative attachment, with the electron on what is lost, in eV", "methods_and_checks": ["A threshold is the least energy that an electron has to bring for the parts at rest, with no barrier or resonance calculated, and a negative one means that the step gives out energy. Single points in PySCF, in a triple-zeta basis with diffuse functions (quadruple zeta for CCSD(T)), on ωB97X-D3(BJ) structures, with a shared spin–orbit shift and, unless the value is vertical, zero-point energy. A member may never have been made. Each ion has the lowest form that any start reached. Other isomers weren't searched for, and may lie lower. Thresholds of attachment aren't checked against measurements."], "members": [{"member": "e⁻ + Ti(tBu)Cl3 → TiCl3 + tBu⁻", "ωB97M-V": 1.98, "PBE0-D3(BJ)": 2.11, "r²SCAN-D4": 2.21, "B2GP-PLYP-D3(BJ)": 2.33}, {"member": "e⁻ + Zr(tBu)Cl3 → ZrCl3 + tBu⁻", "ωB97M-V": 2.75, "PBE0-D3(BJ)": 2.78, "r²SCAN-D4": 2.66, "B2GP-PLYP-D3(BJ)": 2.89}, {"member": "e⁻ + Hf(tBu)Cl3 → HfCl3 + tBu⁻", "ωB97M-V": 3.13, "PBE0-D3(BJ)": 3.1, "r²SCAN-D4": 2.96, "B2GP-PLYP-D3(BJ)": 3.21}, {"member": "e⁻ + V(tBu)Cl3 → VCl3 + tBu⁻", "note": "V(tBu)Cl3 has 1 further V–C contact at a bonding distance (2.40 Å) and 1 further V–H contact at a bonding distance (2.08 Å). In the reference determinant of B2GP-PLYP-D3(BJ), V(tBu)Cl3 is a mixture of spins (⟨S²⟩ is 1.13, against 0.75 for a pure doublet), which makes B2GP-PLYP-D3(BJ) less sure.", "ωB97M-V": 1.7, "PBE0-D3(BJ)": 1.8, "r²SCAN-D4": 1.96, "B2GP-PLYP-D3(BJ)": 1.62}, {"member": "e⁻ + Si(tBu)Cl3 → SiCl3 + tBu⁻", "ωB97M-V": 3.87, "PBE0-D3(BJ)": 3.68, "r²SCAN-D4": 3.46, "B2GP-PLYP-D3(BJ)": 3.78, "CCSD(T)": 3.77}, {"member": "e⁻ + Ge(tBu)Cl3 → GeCl3 + tBu⁻", "ωB97M-V": 3.26, "PBE0-D3(BJ)": 3.19, "r²SCAN-D4": 3.0, "B2GP-PLYP-D3(BJ)": 3.33}], "agreement": {"margin": 0.05, "all methods": {"on_each_member's_sign": {"agree": 6, "disagree": 0}, "on_each_pair's_order": {"agree": 14, "disagree": 0, "too_close_to_tell": 1}}, "PBE0-D3(BJ) against ωB97M-V": {"on_each_member's_sign": {"agree": 6, "disagree": 0}, "on_each_pair's_order": {"agree": 15, "disagree": 0}, "mean_difference": -0.005, "mean_absolute_difference_as_percent_of_the_mean_size": 3.3, "mean_absolute_difference_in_changes_between_members_as_percent_of_their_mean_size": 14.4}, "r²SCAN-D4 against ωB97M-V": {"on_each_member's_sign": {"agree": 6, "disagree": 0}, "on_each_pair's_order": {"agree": 14, "disagree": 0, "too_close_to_tell": 1}, "mean_difference": -0.0733, "mean_absolute_difference_as_percent_of_the_mean_size": 8.5, "mean_absolute_difference_in_changes_between_members_as_percent_of_their_mean_size": 32.5}, "B2GP-PLYP-D3(BJ) against ωB97M-V": {"on_each_member's_sign": {"agree": 6, "disagree": 0}, "on_each_pair's_order": {"agree": 15, "disagree": 0}, "mean_difference": 0.0783, "mean_absolute_difference_as_percent_of_the_mean_size": 4.9, "mean_absolute_difference_in_changes_between_members_as_percent_of_their_mean_size": 19.0}}}, {"quantity": "the threshold at 0 K of dissociative ionisation, in eV", "methods_and_checks": ["A threshold is the least energy that an electron has to bring for the parts at rest, with no barrier or resonance calculated, and a negative one means that the step gives out energy. Single points in PySCF, in a triple-zeta basis with diffuse functions (quadruple zeta for CCSD(T)), on ωB97X-D3(BJ) structures, with a shared spin–orbit shift and, unless the value is vertical, zero-point energy. A member may never have been made. Each ion has the lowest form that any start reached. Other isomers weren't searched for, and may lie lower. The check that follows covers only the members that are marked as within it. On 16 measured thresholds of dissociative ionisation (of halomethanes, three hydrides and three carbonyls), ωB97M-V is off by a mean of 0.25 eV (2.1%), which passes the limit of 3% that was set beforehand, as do its trends."], "members": [{"member": "e⁻ + Ti(tBu)Cl3 → TiCl3⁺ + tBu + 2 e⁻", "ωB97M-V": 11.02, "PBE0-D3(BJ)": 10.84, "r²SCAN-D4": 10.65, "B2GP-PLYP-D3(BJ)": 10.95}, {"member": "e⁻ + Zr(tBu)Cl3 → ZrCl3⁺ + tBu + 2 e⁻", "ωB97M-V": 10.5, "PBE0-D3(BJ)": 10.35, "r²SCAN-D4": 10.2, "B2GP-PLYP-D3(BJ)": 10.57}, {"member": "e⁻ + Hf(tBu)Cl3 → HfCl3⁺ + tBu + 2 e⁻", "ωB97M-V": 10.77, "PBE0-D3(BJ)": 10.6, "r²SCAN-D4": 10.51, "B2GP-PLYP-D3(BJ)": 10.82}, {"member": "e⁻ + Si(tBu)Cl3 → SiCl3⁺ + tBu + 2 e⁻", "ωB97M-V": 11.48, "PBE0-D3(BJ)": 11.39, "r²SCAN-D4": 11.21, "B2GP-PLYP-D3(BJ)": 11.47, "CCSD(T)": 11.59}, {"member": "e⁻ + Ge(tBu)Cl3 → GeCl3⁺ + tBu + 2 e⁻", "ωB97M-V": 11.61, "PBE0-D3(BJ)": 11.48, "r²SCAN-D4": 11.36, "B2GP-PLYP-D3(BJ)": 11.65}], "agreement": {"margin": 0.05, "all methods": {"on_each_member's_sign": {"agree": 5, "disagree": 0}, "on_each_pair's_order": {"agree": 10, "disagree": 0}}, "PBE0-D3(BJ) against ωB97M-V": {"on_each_member's_sign": {"agree": 5, "disagree": 0}, "on_each_pair's_order": {"agree": 10, "disagree": 0}, "mean_difference": -0.144, "mean_absolute_difference_as_percent_of_the_mean_size": 1.3, "mean_absolute_difference_in_changes_between_members_as_percent_of_their_mean_size": 7.5}, "r²SCAN-D4 against ωB97M-V": {"on_each_member's_sign": {"agree": 5, "disagree": 0}, "on_each_pair's_order": {"agree": 10, "disagree": 0}, "mean_difference": -0.29, "mean_absolute_difference_as_percent_of_the_mean_size": 2.6, "mean_absolute_difference_in_changes_between_members_as_percent_of_their_mean_size": 9.6}, "B2GP-PLYP-D3(BJ) against ωB97M-V": {"on_each_member's_sign": {"agree": 5, "disagree": 0}, "on_each_pair's_order": {"agree": 10, "disagree": 0}, "mean_difference": 0.016, "mean_absolute_difference_as_percent_of_the_mean_size": 0.4, "mean_absolute_difference_in_changes_between_members_as_percent_of_their_mean_size": 11.6}}}, {"quantity": "the threshold at 0 K of dissociative attachment, with the electron on what remains, in eV", "methods_and_checks": ["A threshold is the least energy that an electron has to bring for the parts at rest, with no barrier or resonance calculated, and a negative one means that the step gives out energy. Single points in PySCF, in a triple-zeta basis with diffuse functions (quadruple zeta for CCSD(T)), on ωB97X-D3(BJ) structures, with a shared spin–orbit shift and, unless the value is vertical, zero-point energy. A member may never have been made. Each ion has the lowest form that any start reached. Other isomers weren't searched for, and may lie lower. Thresholds of attachment aren't checked against measurements."], "members": [{"member": "e⁻ + Ti(tBu)Cl3 → TiCl3⁻ + tBu", "ωB97M-V": -0.34, "PBE0-D3(BJ)": -0.17, "r²SCAN-D4": 0.14, "B2GP-PLYP-D3(BJ)": 0.19}, {"member": "e⁻ + Zr(tBu)Cl3 → ZrCl3⁻ + tBu", "note": "The methods disagree on the spin of ZrCl3⁻: the triplet is lower in PBE0-D3(BJ), by up to 0.02 eV. The relaxed ZrCl3⁻ is taken as the singlet in every method. In the reference determinant of B2GP-PLYP-D3(BJ), ZrCl3⁻ is a mixture of spins (⟨S²⟩ is 0.62, against 0.00 for a pure singlet), which makes B2GP-PLYP-D3(BJ) less sure.", "ωB97M-V": 1.19, "PBE0-D3(BJ)": 1.24, "r²SCAN-D4": 1.14, "B2GP-PLYP-D3(BJ)": 1.45}, {"member": "e⁻ + Hf(tBu)Cl3 → HfCl3⁻ + tBu", "ωB97M-V": 1.65, "PBE0-D3(BJ)": 1.65, "r²SCAN-D4": 1.63, "B2GP-PLYP-D3(BJ)": 1.74}, {"member": "e⁻ + Si(tBu)Cl3 → SiCl3⁻ + tBu", "ωB97M-V": 0.7, "PBE0-D3(BJ)": 0.64, "r²SCAN-D4": 0.54, "B2GP-PLYP-D3(BJ)": 0.79, "CCSD(T)": 0.84}, {"member": "e⁻ + Ge(tBu)Cl3 → GeCl3⁻ + tBu", "ωB97M-V": -0.75, "PBE0-D3(BJ)": -0.79, "r²SCAN-D4": -0.95, "B2GP-PLYP-D3(BJ)": -0.61}], "agreement": {"margin": 0.05, "all methods": {"on_each_member's_sign": {"agree": 4, "disagree": 1}, "on_each_pair's_order": {"agree": 10, "disagree": 0}}, "PBE0-D3(BJ) against ωB97M-V": {"on_each_member's_sign": {"agree": 5, "disagree": 0}, "on_each_pair's_order": {"agree": 10, "disagree": 0}, "mean_difference": 0.024, "mean_absolute_difference_as_percent_of_the_mean_size": 6.9, "mean_absolute_difference_in_changes_between_members_as_percent_of_their_mean_size": 8.7}, "r²SCAN-D4 against ωB97M-V": {"on_each_member's_sign": {"agree": 4, "disagree": 1}, "on_each_pair's_order": {"agree": 10, "disagree": 0}, "mean_difference": 0.01, "mean_absolute_difference_as_percent_of_the_mean_size": 19.7, "mean_absolute_difference_in_changes_between_members_as_percent_of_their_mean_size": 23.7}, "B2GP-PLYP-D3(BJ) against ωB97M-V": {"on_each_member's_sign": {"agree": 4, "disagree": 1}, "on_each_pair's_order": {"agree": 10, "disagree": 0}, "mean_difference": 0.222, "mean_absolute_difference_as_percent_of_the_mean_size": 24.0, "mean_absolute_difference_in_changes_between_members_as_percent_of_their_mean_size": 16.6}}}]}